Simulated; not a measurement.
{"formula": "Y11Co4Al9", "space_group": "Cmmm", "property": "electric field gradients and quadrupole couplings", "method": {"name": "r²SCAN", "program": "dft", "known_error": "In our tests on 74 crystals, none a known magnet or with a U, 83 quadrupole couplings lay typically 10% from the measured ones, but small ones can be far off, and in four salts with nearly degenerate d orbitals Fe's Mössbauer splittings were mostly 1.6 to 3 times too large."}, "notes": ["The gradients are for atoms at rest. Vzz is the tensor's principal value of largest size. A coupling is the size of eQVzz/h, for the isotope's tabulated quadrupole moment Q (Stone, IAEA, INDC(NDS)-0833, 2021). A site's number counts its element's sites in the structure's order.", "The gradients are those of the magnetic state, whose order, uneven filling of the orbitals or slight distortion can give a site a gradient or an asymmetry that the structure's symmetry forbids. Where it makes a site's atoms differ, the largest is given. An NQR line leaves out the hyperfine field of that order, which would split it.", "The remaining notes are on the crystal's structure and ground state.", "r²SCAN puts the magnetic metals Cr, Fe and Co too low in energy beside many of their compounds, so one that has been made can seem unstable, most of all where that element is among its competing phases.", "r²SCAN can give a metal moments that are too large, or that the real one lacks, and can choose the wrong order."], "caution": "Some of these results are doubtful; see the notes after them.", "values": {"sites": {"Y1": {"Vzz_1e21_V_per_m2": 6.75, "asymmetry": 0.51}, "Y2": {"Vzz_1e21_V_per_m2": 5.53, "asymmetry": 0.33}, "Y3": {"Vzz_1e21_V_per_m2": 3.26, "asymmetry": 0.26}, "Y4": {"Vzz_1e21_V_per_m2": 5.99, "asymmetry": 0.29}, "Y5": {"Vzz_1e21_V_per_m2": 4.61, "asymmetry": 0.88}, "Co": {"Vzz_1e21_V_per_m2": 8.6, "asymmetry": 0.56, "isotope": "59Co", "quadrupole_coupling_size_MHz": 87.3, "highest_NQR_line_MHz": 18.1}, "Al1": {"Vzz_1e21_V_per_m2": 1.75, "asymmetry": 0.03, "Vzz_axis": "along c", "isotope": "27Al", "quadrupole_coupling_size_MHz": 6.2, "highest_NQR_line_MHz": 1.86}, "Al2": {"Vzz_1e21_V_per_m2": 1.88, "asymmetry": 0.69, "Vzz_axis": "along c", "isotope": "27Al", "quadrupole_coupling_size_MHz": 6.68, "highest_NQR_line_MHz": 1.86}, "Al3": {"Vzz_1e21_V_per_m2": -1.8, "asymmetry": 0.87, "Vzz_axis": "towards a neighbouring Co", "isotope": "27Al", "quadrupole_coupling_size_MHz": 6.38, "highest_NQR_line_MHz": 1.72}}}, "structure": {"cell": {"a": 13.981, "b": 20.946, "c": 3.55}, "sites": [["Y", "2a", 0, 0, 0], ["Y", "4g", 0.3101, 0, 0], ["Y", "4i", 0, 0.165, 0], ["Y", "4i", 0, 0.3756, 0], ["Y", "8p", 0.2419, 0.1712, 0], ["Co", "8q", 0.1568, 0.3983, 0.5], ["Al", "2c", 0.5, 0, 0.5], ["Al", "8q", 0.0995, 0.2701, 0.5], ["Al", "8q", 0.1531, 0.068, 0.5]], "relaxed_in": "r²SCAN", "starting_structure": "a calculated one from the Alexandria database"}, "ground_state": {"method": "r²SCAN", "program": "dft", "energy_above_hull_meV_per_atom": 23, "magnetic_order": "antiferromagnetic", "kind_of_order_is_decided_in_this_method": false}, "notes_on_the_results": {"notes": ["By Löwdin's projections, Al1's p orbital along the axis of Vzz holds 0.72 electrons, and the two across it 0.91 each on average; Al2's p orbital along the axis of Vzz holds 0.73 electrons, and the two across it 0.85 each on average; Al3's p orbital along the axis of Vzz holds 0.87 electrons, and the two across it 0.77 each on average. These counts move charge from anions to cations, so they compare only between sites with like neighbours, and to about 0.03 electron. In our tests an imbalance of under 0.2 electron followed the gradient poorly.", "At Y1, Y2, Y3, Y4, Y5 and Co, a coarser mesh of k-points may change the gradient by up to a quarter, or by 0.04 × 10²¹ V/m² where it is small.", "Where the asymmetry is near 1, Vzz's sign and axis say little.", "The remaining notes are on the crystal's structure and ground state.", "The magnetic order is undecided, since the lowest states are too close to rank with confidence."]}, "run_times": {"this_property": ["r²SCAN single point with electric field gradients, 2 runs (24 atoms, spin-polarised): 3.5 min (168 k-points) and 10 min (360 k-points) on 16 vCPUs (Intel Xeon).", "r²SCAN single point (24 atoms, 168 k-points, spin-polarised): 7.6 min on 16 vCPUs (Intel Xeon).", "Together these used 5.8 vCPU-hours."]}}